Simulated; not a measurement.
{"formula": "Ba2CaWO6", "space_group": "I4/m", "property": "Seebeck coefficient against doping and temperature", "of": {"carriers": "holes"}, "method": {"name": "Boltzmann equation at a constant relaxation time, on r²SCAN's bands with spin–orbit coupling", "program": "The DFT code and BoltzTraP2 26.3.1"}, "notes": ["BoltzTraP2 interpolated the bands from 255 k-points that symmetry leaves distinct, and misses further points near the edges by about 1 meV.", "Each mass is that of one parabolic band with as many holes and the same conductivity or Seebeck coefficient.", "The values without an axis are for grains of all orientations side by side.", "While one sign of carrier conducts, the coefficient depends on how the relaxation time changes with energy, and not on its length. The second set of values has scattering in proportion to the density of states, which in doped crystals missed measurements by more, nearly always falling short, and sometimes had the wrong sign.", "Doping only moves the Fermi level in the static crystal's bands, which is crude at 10²¹ per cm³. Phonon drag and polarons are left out, and whether the crystal can be so doped or so heated isn't calculated.", "The remaining notes are on the crystal's structure and ground state.", "In a wide-gap oxide of Ti, V, Nb, Ta, Mo or W, the gap in r²SCAN is typically 0 to 15% below the measured edge of absorption, by our tests."], "caution": "Some of these results are doubtful; see the notes after them.", "values": {"net_doping_per_cm3": [1e+18, 1e+19, 1e+20, 1e+21], "seebeck_coefficient_microvolt_per_K": {"300 K": [786, 588, 389, 194], "600 K": [844, 645, 447, 248], "900 K": [875, 677, 479, 280]}, "seebeck_coefficient_with_scattering_by_density_of_states_microvolt_per_K": {"300 K": [754, 556, 359, 171], "600 K": [824, 626, 428, 231], "900 K": [861, 663, 464, 267]}, "seebeck_coefficient_by_axis_microvolt_per_K": {"a": {"300 K": [790, 592, 394, 199], "600 K": [847, 649, 450, 252], "900 K": [878, 679, 481, 282]}, "c": {"300 K": [780, 581, 383, 184], "600 K": [837, 639, 440, 243], "900 K": [871, 673, 474, 276]}}, "conductivity_over_relaxation_time_1e18_per_ohm_m_s": {"300 K": [0.0088, 0.088, 0.88, 8.6], "600 K": [0.0077, 0.077, 0.76, 7.5], "900 K": [0.0066, 0.066, 0.66, 6.4]}, "conductivity_over_relaxation_time_by_axis_1e18_per_ohm_m_s": {"a": {"300 K": [0.008, 0.08, 0.8, 7.9], "600 K": [0.0072, 0.072, 0.72, 7.1], "900 K": [0.0063, 0.063, 0.63, 6.1]}, "c": {"300 K": [0.01, 0.1, 1.0, 10], "600 K": [0.0085, 0.085, 0.85, 8.2], "900 K": [0.0072, 0.071, 0.71, 6.9]}}, "fermi_level_below_the_valence_band_top_eV": {"300 K": [-0.17, -0.11, -0.05, 0.02], "600 K": [-0.4, -0.28, -0.16, -0.03], "900 K": [-0.64, -0.46, -0.28, -0.1]}, "conductivity_mass_in_electron_masses": {"300 K": [3.2, 3.2, 3.2, 3.3], "600 K": [3.7, 3.7, 3.7, 3.8], "900 K": [4.3, 4.3, 4.3, 4.4]}, "seebeck_mass_in_electron_masses": {"300 K": [9.6, 9.6, 9.6, 9.1], "600 K": [7.5, 7.5, 7.5, 7.2], "900 K": [6.4, 6.4, 6.4, 6.2]}, "highest_power_factor_over_relaxation_time_1e10_W_per_m_K2_s": {"300 K": 32, "600 K": 46, "900 K": 50}, "doping_at_that_power_factor_per_cm3": {"300 K": 1e+21, "600 K": 1e+21, "900 K": 1e+21}, "seebeck_coefficient_at_that_power_factor_microvolt_per_K": {"300 K": 194, "600 K": 248, "900 K": 280}, "gap_of_these_bands_eV": 3.32}, "structure": {"cell": {"a": 5.928, "c": 8.44}, "sites": [["Ba", "4d", 0, 0.5, 0.25], ["Ca", "2a", 0, 0, 0], ["W", "2b", 0, 0, 0.5], ["O", "4e", 0, 0, 0.2716], ["O", "8h", 0.2442, 0.2998, 0]], "relaxed_in": "r²SCAN", "starting_structure": "a measured one from the Crystallography Open Database"}, "ground_state": {"method": "r²SCAN", "program": "dft", "energy_above_hull_meV_per_atom": 0, "magnetic_order": "none"}, "notes_on_the_results": {"notes": ["The bands have a gap of 3.32 eV, against a gap of 3.34 eV without spin–orbit coupling.", "Within 0.3 eV of their top, the valence bands have maxima at the zone-boundary point k = (0, 0, 1) (one valley), at Γ (one valley, shared by 2 bands, 0.01 eV lower), at a point near k = (0, 0, 0.19) (one valley, 0.11 eV lower), at Γ (one valley, 0.24 eV lower) and further off at other points. Here k is in the reciprocal axes of the conventional cell. Valleys with a barrier of under 15 meV between them count as one.", "The highest power factor is sought among the dopings of 10¹⁷ to 10²¹ per cm³ that give the coefficient the carriers' own sign, and leave the Fermi level within 0.5 eV of the gap. At 300, 600 and 900 K it is still rising at one of those limits."], "on_the_method": {"known_error": "In our only tests with gaps over 1 eV in r²SCAN, on three oxides and TiCoSb, whose gaps reach 2.2 eV, it fell short of all 14 measured coefficients, typically by a third."}}, "run_times": {"this_property": ["r²SCAN+SOC single point with band energies, 3 runs (10 atoms, 4×4×4 k-mesh): from 9 s (bands at 39 k-points) to 22 s (bands at 204 k-points) on 16 vCPUs (AMD EPYC), summing to 40 s.", "BoltzTraP2, band interpolation and Boltzmann transport (10 atoms, 12 bands, 255 irreducible k-points): 11 s on 4 vCPUs (Intel Xeon).", "BoltzTraP2, band interpolation and search for valleys (10 atoms, 12 bands, 255 irreducible k-points): 3 s on 4 vCPUs (Intel Xeon).", "Together these used 12 vCPU-minutes."]}}